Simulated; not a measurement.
{"formula": "Mn2Ni", "space_group": "I4_1/amd", "property": "plasma frequency and Fermi velocity", "method": {"name": "r²SCAN", "program": "The DFT code and BoltzTraP2 26.3.1", "known_error": "In our tests on 28 metals, its plasma frequencies missed the measured ones by 13% in the median and were mostly too high, most of all in the magnets Fe and FeSn, at 1.7 and 2.6 times the measured."}, "notes": ["BoltzTraP2 interpolated the bands from 282 irreducible k-points. The sums over the Fermi surface are at 300 K, without spin–orbit coupling. The plasma frequency is Drude's, unscreened. All electrons are taken to have one mean free path λ, which isn't calculated. Correlations that make electrons heavier are left out.", "These are the figures of the magnetic order that is given, and can change much with that order.", "The remaining notes are on the crystal's structure and ground state.", "r²SCAN can give a metal moments that are too large, or that the real one lacks, and can choose the wrong order.", "r²SCAN's large moments on Mn made several metals' volumes over 5% too large in our tests."], "caution": "The crystal's structure or ground state is in some doubt; see the notes after the results.", "structure": {"origin_choice": 2, "cell": {"a": 3.631, "c": 22.968}, "sites": [["Mn", "8e", 0, 0.25, 0.1243], ["Mn", "8e", 0, 0.25, 0.2882], ["Ni", "8e", 0, 0.25, 0.7921]], "relaxed_in": "r²SCAN", "starting_structure": "a calculated one from the Alexandria database"}, "values": {"plasma_frequency_eV": 3.15, "rms_fermi_velocity_1e5_m_per_s": 2.97, "resistivity_times_mean_free_path_1e-16_ohm_m2": 16.9, "lowest_plasma_frequency_eV": 1.91, "highest_plasma_frequency_eV": 3.62, "resistivity_times_mean_free_path_along_best_axis_1e-16_ohm_m2": 12.8, "resistivity_times_mean_free_path_along_worst_axis_1e-16_ohm_m2": 47.5}, "ground_state": {"method": "r²SCAN", "program": "dft", "energy_above_hull_meV_per_atom": 40, "magnetic_order": "antiferromagnetic"}, "notes_on_the_results": {"notes": ["The plasma frequency is 3.62 eV in the ab plane and 1.91 along c, with a root mean square of 3.15. On their own k-mesh, these sums have 0.54 states per eV and atom at the Fermi level.", "The resistivity times λ is 12.8 × 10⁻¹⁶ Ω m² in the ab plane and 47.5 along c, with a harmonic mean of 16.9.", "The remaining notes are on the crystal's structure and ground state.", "A non-collinear magnetic order, of which none was calculated, is likely to be lower.", "In its magnetic order, a distortion shifts atoms by up to 0.02 Å, which is averaged out in the structure that is given."]}, "run_times": {"this_property": ["r²SCAN single point with band energies, 3 runs (12 atoms, 675 k-points, spin-polarised): from 40 s (bands at 108 k-points) to 67 s (bands at 320 k-points) on 16 vCPUs (AMD EPYC), summing to 2.8 min.", "BoltzTraP2, band interpolation and Boltzmann transport, 2 runs (12 atoms, 16 bands): 8 s (108 irreducible k-points) and 9 s (282 irreducible k-points) on 4 vCPUs (AMD EPYC).", "Together these used 46 vCPU-minutes."]}}